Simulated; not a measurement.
{"formula": "TlSrVO4", "space_group": "P2_12_12_1", "property": "refractive index and optical absorption", "method": {"name": "r²SCAN by independent particles, moved to HSE06's gap, without excitons, local fields, phonons or spin–orbit coupling", "program": "dft", "known_error": "In our tests on 54 crystals with direct gaps over 1.2 eV, it missed the refractive index measured below the gap by 3% on average, while Abbe numbers were about a quarter too high, and absorption near the edge was often only half the measured."}, "notes": ["If p, d or f levels of Tl form a band edge, spin–orbit coupling mixes them, which can brighten a weak or forbidden transition, though not one that parity forbids.", "The onsets share the error of HSE06's gap. In our tests on 35 oxides of early transition metals to which it gave over 4 eV, HSE06's gap was always wider than the measured one, mostly an edge of absorption, by 1.0 eV on average.", "Coordinates of k are in the reciprocal axes of the conventional cell.", "The remaining notes are on the crystal's structure and ground state.", "In our tests on thirteen oxides of pentavalent V, the gap in r²SCAN was from 13% narrower than the measured one to 30% wider, and more often wider."], "caution": "Some of these results are doubtful; see the notes after them.", "structure": {"cell": {"a": 5.863, "b": 7.572, "c": 10.01}, "sites": [["Tl", "4a", 0.0211, 0.0857, 0.422], ["Sr", "4a", 0.0234, 0.2508, 0.7949], ["V", "4a", 0.0155, 0.5319, 0.418], ["O", "4a", -0.001, 0.4486, 0.5776], ["O", "4a", 0.069, 0.7517, 0.4357], ["O", "4a", 0.238, 0.9923, 0.1643], ["O", "4a", 0.2459, 0.4504, 0.3329]], "relaxed_in": "r²SCAN", "starting_structure": "a measured one from the Crystallography Open Database"}, "values": {"refractive_index_at_long_wavelengths": 2.1, "electronic_permittivity": 4.42, "refractive_index_at_589_nm": 2.17, "refractive_index_at_589_nm_by_polarisation": {"along a": 2.17, "along b": 2.18, "along c": 2.16}, "birefringence_at_long_wavelengths": 0.015, "birefringence_at_589_nm": 0.016, "abbe_number": 23, "onset_of_direct_absorption_at_1_per_μm_eV": 4.48, "onset_above_band_gap_eV": 0.17, "onset_of_direct_absorption_at_10_per_μm_eV": 4.67, "direct_absorption_at_589_nm_per_μm": 0, "efficiency_of_an_ideal_solar_cell_0.5_μm_thick_by_direct_absorption_percent": 0.0}, "ground_state": {"method": "r²SCAN", "program": "dft", "energy_above_hull_meV_per_atom": 0, "magnetic_order": "none"}, "notes_on_the_results": {"notes": ["Every transition is moved up by 0.88 eV, which makes the least direct gap 4.46 eV, as in HSE06. The band gap in HSE06 is 4.30 eV, and without phonons nothing is absorbed between the two.", "The transition across r²SCAN's least direct gap, at a point near k = (0, 0.33, 0), is weak: its Kane energy 2|p|²/m is 0.27 eV, as a mean over polarisations (0.00 along a, 0.15 along b and 0.67 along c). That is summed over the 2 transitions within about 0.03 eV of the lowest. The first transition at that point whose mean Kane energy is 1 eV or more lies 1.03 eV higher.", "The polarisations' onsets lie close together: their spread, from where one reaches 1 per μm to where all do, is 0.03 eV.", "Up to 11 eV, the mean ε₂, smoothed by 0.1 eV, has peaks of 7.7 at 5.7 eV, 6.6 at 6.7 eV and 7.6 at 8.2 eV.", "Spin–orbit coupling, which is left out, narrows the least direct gap by 0.13 eV, and may move the onsets by as much."]}, "run_times": {"this_property": ["HSE06 single point with band energies (28 atoms, 18 k-points, bands at 8 k-points): 1.8 min on 16 vCPUs (AMD EPYC).", "r²SCAN single point with independent-particle optics, 2 runs (28 atoms, 54 k-points): 1.9 min (1 k-point for the optics, 91 empty bands) and 26 min (132 empty bands, k·p interpolation between the k-points) on 4 vCPUs (AMD EPYC).", "Together these used 2.3 vCPU-hours."]}}